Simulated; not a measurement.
{"formula": "NH4HF2", "space_group": "Pmna", "property": "spin–orbit splittings at the band edges", "method": {"name": "r²SCAN with spin–orbit coupling", "program": "dft", "known_error": "In our tests on 11 semiconductors with no atom heavier than tellurium, r²SCAN's split-off energies were typically 5% under the measured ones (in Carrier and Wei, arXiv:cond-mat/0403409), while its gaps are usually too narrow, and its spin splittings have had only one test against measurement (Sakano et al., arXiv:1205.3005)."}, "notes": ["The bands, and so the gap, were made self-consistent with spin–orbit coupling, with no atom moved.", "The crystal has an inversion, which with time reversal keeps every level twofold, so no band's spins are split.", "Coordinates of k are in the reciprocal axes of the conventional cell.", "The remaining notes are on the crystal's structure and ground state.", "In a crystal of molecules, the gap in r²SCAN+rVV10 was typically 35 to 45% narrower than by G₀W₀ in our tests."], "structure": {"cell": {"a": 8.258, "b": 3.514, "c": 8.11}, "sites": [["N", "4g", 0.25, 0.4699, 0.25], ["H", "2a", 0, 0, 0], ["H", "2b", 0.5, 0, 0], ["H", "8i", 0.1578, 0.3608, 0.7059], ["H", "8i", 0.2067, 0.3005, 0.1562], ["F", "4e", 0.1376, 0, 0], ["F", "4h", 0, 0.0659, 0.6373]], "relaxed_in": "r²SCAN+rVV10", "starting_structure": "a measured one from the Crystallography Open Database"}, "values": {"r²SCAN_gap_without_the_coupling_eV": 7.81, "r²SCAN_gap_with_the_coupling_eV": 7.81, "valence_top_at": "zone-boundary point k = (0, 0.5, 0)", "conduction_bottom_at": "Γ", "valence_spin_splitting_meV": 0, "valence_spin_splitting_coefficient_α_eV_Å": 0, "conduction_spin_splitting_meV": 0, "conduction_spin_splitting_coefficient_α_eV_Å": 0}, "ground_state": {"method": "r²SCAN+rVV10", "program": "dft", "energy_above_hull_meV_per_atom": 0, "magnetic_order": "none"}, "notes_on_the_results": {"notes": ["Without the coupling, neither edge is a threefold level that lies clear of the other bands, so no split-off energy is given.", "The remaining notes are on the crystal's structure and ground state.", "Its volume ends 7% smaller than in the measured structure from which it began. The calculation leaves out thermal and zero-point expansion."]}, "run_times": {"this_property": ["r²SCAN single point (32 atoms, 40 k-points): 8 s on 4 vCPUs (AMD EPYC).", "r²SCAN single point (32 atoms, 192 k-points): 7 s on 16 vCPUs (AMD EPYC).", "r²SCAN single point with band energies (32 atoms, 40 k-points, bands at 77 k-points): 5 s on 16 vCPUs (AMD EPYC).", "r²SCAN single point with band energies, 2 runs (32 atoms, 40 k-points): 9 s (bands at 7 k-points) and 10 s (bands at 15 k-points) on 4 vCPUs (AMD EPYC).", "r²SCAN+SOC single point with band energies (32 atoms, 40 k-points, with a search for the band edges over many further k-points): 9 s on 16 vCPUs (AMD EPYC).", "Together these used 7.4 vCPU-minutes."]}}